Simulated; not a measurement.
{"formula": "C23H45N3O3", "space_group": "P1", "property": "orbital make-up of the electronic states", "method": {"name": "r²SCAN+rVV10, with Löwdin's projections of the states", "program": "our DFT code", "known_error": "In our tests on 61 crystals, our DFT code and VASP agreed within 0.05 eV on a centre and 1 point on a share nine times in ten, but another choice of orbitals often changes a share by 10 to 60% of itself, and typically moves a centre by 0.1 eV, or by 0.3 for an early metal's d and 0.7 for a metal's p."}, "notes": ["Our DFT code projects the states on free atoms' orbitals, made orthogonal by Löwdin's method, and our own script averages over energy, so counts and shares are approximate.", "A shell's centre is the mean energy of the middle 80% of its filled states, over all its element's atoms, and its marks are the means around their 10% and 90% points. Its count includes its share of the bonds, so a formally empty shell has one too.", "What a shell has below the lowest energy that is counted, as in the 2s bands of N, O and F, is left out, so its count can be short.", "Energies are from the valence-band top, and states are counted down to −12 eV. A shell may have gaps between its marks, so its centre is a mean and needn't be a level. Weight in a distant band can pull a mark far out, and the centre too.", "The shares of the highest filled and the lowest empty state are means over any states that are degenerate with them. Those within 0.3 eV can differ, since a flatter band nearby can outweigh that state.", "The rest of the states lies in shells that aren't named, such as most elements' outer s, or in no orbital, as between the atoms.", "The remaining notes are on the crystal's structure and ground state.", "In a crystal of molecules, the gap in r²SCAN+rVV10 was typically 35 to 45% narrower than by G₀W₀ in our tests."], "caution": "The crystal's structure or ground state is in some doubt; see the notes after the results.", "structure": {"cell": {"a": 4.975, "b": 5.004, "c": 25.512, "alpha": 83.82, "beta": 87.49, "gamma": 63.48}, "sites": [["C", "1a", 0, 0, 0], ["C", "1a", 0.0263, -0.0543, 0.2653], ["C", "1a", 0.0736, -0.1006, 0.6262], ["C", "1a", 0.0999, 0.5202, 0.4989], ["C", "1a", 0.094, 0.0332, 0.0542], ["C", "1a", 0.1328, 0.6828, 0.9229], ["C", "1a", 0.107, 0.7803, 0.0939], ["C", "1a", 0.2044, 0.5796, 0.5497], ["C", "1a", 0.2267, 0.7171, 0.9768], ["C", "1a", 0.2607, 0.3679, 0.8454], ["C", "1a", 0.3582, 0.4026, 0.899], ["C", "1a", 0.4102, 0.5858, 0.3275], ["C", "1a", 0.4613, 0.298, 0.361], ["C", "1a", 0.4211, 0.3601, 0.1572], ["C", "1a", 0.485, 0.0851, 0.822], ["C", "1a", 0.724, 0.197, 0.3987], ["C", "1a", 0.6968, 0.2833, 0.1902], ["C", "1a", 0.7271, 0.5018, 0.7263], ["C", "1a", 0.7622, -0.0747, 0.4357], ["C", "1a", 0.7774, 0.0007, 0.2275], ["C", "1a", 0.8478, 0.1786, 0.6503], ["C", "1a", 0.9502, 0.218, 0.7031], ["C", "1a", 0.9701, 0.8542, 0.574], ["H", "1a", 0.0407, 0.3665, 0.8494], ["H", "1a", 0.1224, 0.7009, 0.6542], ["H", "1a", 0.0969, 0.882, 0.8959], ["H", "1a", 0.1169, 0.5036, 0.2803], ["H", "1a", 0.1691, 0.2211, 0.698], ["H", "1a", 0.198, 0.8324, 0.4488], ["H", "1a", 0.2693, 0.3114, 0.4849], ["H", "1a", 0.2655, 0.3797, 0.5779], ["H", "1a", 0.2879, -0.088, 0.6203], ["H", "1a", 0.2262, 0.5663, 0.8182], ["H", "1a", 0.2578, 0.3331, 0.3834], ["H", "1a", 0.2244, 0.4091, 0.1823], ["H", "1a", 0.2581, 0.5196, 1.004], ["H", "1a", 0.3122, 0.0379, 0.0521], ["H", "1a", 0.4102, 0.6062, 0.542], ["H", "1a", 0.3513, 0.7685, 0.3523], ["H", "1a", 0.3955, 0.2032, 0.9261], ["H", "1a", 0.4114, 0.0644, 0.7836], ["H", "1a", 0.4471, 0.7189, 0.974], ["H", "1a", 0.5006, 0.1215, 0.3357], ["H", "1a", 0.4527, 0.1693, 0.1359], ["H", "1a", 0.5172, 0.8841, 0.848], ["H", "1a", 0.5088, 0.5006, 0.7327], ["H", "1a", 0.5418, 0.6705, 0.1112], ["H", "1a", 0.5772, 0.4066, 0.8953], ["H", "1a", 0.6174, 0.5581, 0.3067], ["H", "1a", 0.5802, 0.019, 0.2508], ["H", "1a", 0.6314, 0.1697, 0.6554], ["H", "1a", 0.7047, 0.0845, 0.8169], ["H", "1a", 0.6896, 0.3778, 0.4231], ["H", "1a", 0.6553, 0.4711, 0.2128], ["H", "1a", 0.6907, 0.7016, 0.6997], ["H", "1a", 0.7602, 0.8329, 0.5799], ["H", "1a", 0.8036, 0.3777, 0.6227], ["H", "1a", 0.8043, 0.5263, 0.7641], ["H", "1a", 0.7812, 0.9968, 0.0035], ["H", "1a", 0.8416, 0.8058, 0.2053], ["H", "1a", 0.8932, 0.4963, 0.5055], ["H", "1a", 0.9321, 0.1503, 0.377], ["H", "1a", 0.8864, 0.2566, 0.1643], ["H", "1a", 0.9155, 0.0544, 0.5462], ["H", "1a", 0.9137, 0.6789, 0.9263], ["H", "1a", 0.9886, 0.0208, 0.7309], ["H", "1a", 0.9312, 0.2452, 0.0682], ["H", "1a", 0.9683, 0.1981, 0.9732], ["O", "1a", 0.0921, 0.1482, 0.2744], ["O", "1a", 0.5516, 0.8591, 0.4457], ["O", "1a", 0.8883, 0.7244, 0.1011], ["N", "1a", 0.1684, 0.668, 0.2897], ["N", "1a", 0.3668, 0.6205, 0.1199], ["N", "1a", 1.034, 0.7664, 0.4579]], "relaxed_in": "r²SCAN+rVV10", "starting_structure": "a measured one from the Crystallography Open Database"}, "values": {"filled_shells": {"C 2p": {"electrons_per_atom": 2.9, "centre_eV": -4.33, "lower_mark_eV": -8.1, "upper_mark_eV": -2.0}, "H 1s": {"electrons_per_atom": 0.7, "centre_eV": -4.71, "lower_mark_eV": -9.6, "upper_mark_eV": -2.0}, "O 2p": {"electrons_per_atom": 4.7, "centre_eV": -2.52, "lower_mark_eV": -6.5, "upper_mark_eV": -0.3}, "N 2p": {"electrons_per_atom": 3.8, "centre_eV": -4.81, "lower_mark_eV": -9.5, "upper_mark_eV": -0.3}}, "shares_within_0.3_eV_of_the_valence_band_top_percent": {"O 2p": 48, "N 2p": 31, "C 2p": 13, "H 1s": 6, "the rest": 3}, "shares_within_0.3_eV_of_the_conduction_band_bottom_percent": {"C 2p": 47, "O 2p": 16, "H 1s": 13, "N 2p": 13, "the rest": 11}, "shares_of_the_highest_filled_state_percent": {"N 2p": 40, "O 2p": 37, "C 2p": 13, "H 1s": 7, "the rest": 2}, "shares_of_the_lowest_empty_state_percent": {"C 2p": 50, "O 2p": 17, "N 2p": 14, "H 1s": 11, "the rest": 8}}, "ground_state": {"method": "r²SCAN+rVV10", "program": "our DFT code", "energy_above_hull_meV_per_atom": 63, "magnetic_order": "none"}, "notes_on_the_results": {"notes": ["The remaining notes are on the crystal's structure and ground state.", "The crystal's relaxation moved far from the starting structure.", "Its volume ends 6% smaller than in the measured structure from which it began. The calculation leaves out thermal and zero-point expansion."]}, "run_times": {"this_property": ["Our DFT code, r²SCAN+rVV10 single point with density of states (74 atoms, 108 k-points, 507-point k-mesh for the density of states): 6.5 min on 16 vCPUs (AMD EPYC)."]}}